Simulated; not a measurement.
{"formula": "FeH10C8O4", "space_group": "P-1", "property": "a calculation that gave no result", "of": {"calculation": "the dielectric response"}, "method": {"name": "the dielectric response, for the crystal as relaxed in r²SCAN+rVV10", "program": "dft"}, "notes": ["Perturbation theory here doesn't take r²SCAN+rVV10 with spin. So this calculation moves atoms for the vibrations and the Born charges, and takes the electronic permittivity from HSE06, or failing that from PBEsol. It also repeats the whole in PBEsol, for comparison.", "The remaining notes are on the crystal's structure and ground state.", "Without a U, the gap in r²SCAN+rVV10 of a compound with moments on an open d shell can be several times too narrow.", "r²SCAN+rVV10 can choose the wrong magnetic order, or give one to a crystal that really has none."], "structure": {"cell": {"a": 5.142, "b": 6.534, "c": 13.069, "alpha": 99.48, "beta": 100.93, "gamma": 102.25}, "sites": [["Fe", "2i", 0.2398, 0.3941, 0.4548], ["H", "2i", 0.0436, 0.9938, 0.1456], ["H", "2i", 0.0859, 0.9759, 0.6744], ["H", "2i", 0.1294, 0.704, 0.7859], ["H", "2i", 0.1629, 0.9408, 0.9612], ["H", "2i", 0.1771, 0.3449, 0.78], ["H", "2i", 0.258, 0.339, 0.9721], ["H", "2i", 0.312, 0.8234, 0.2188], ["H", "2i", 0.4708, 0.8476, 0.8466], ["H", "2i", 0.4514, 0.7593, 0.0336], ["H", "2i", 0.4853, 0.5107, 0.1552], ["C", "2i", 0.1678, 0.0074, 0.8899], ["C", "2i", 0.2681, 0.8644, 0.81], ["C", "2i", 0.2884, 0.9605, 0.7111], ["C", "2i", 0.3452, 0.2371, 0.9201], ["C", "2i", 0.3727, 0.8069, 0.6323], ["C", "2i", 0.3756, 0.3291, 0.8218], ["C", "2i", 0.4826, 0.1843, 0.7432], ["C", "2i", 0.5036, 0.2871, 0.6487], ["O", "2i", 0.1847, 0.6561, 0.5667], ["O", "2i", 0.293, 0.2424, 0.5733], ["O", "2i", 0.2763, 0.5782, 0.3476], ["O", "2i", 0.3784, 0.1773, 0.3635]], "relaxed_in": "r²SCAN+rVV10", "starting_structure": "a measured one from the Crystallography Open Database"}, "ground_state": {"method": "r²SCAN+rVV10", "program": "dft", "energy_above_hull_meV_per_atom": 115, "magnetic_order": "antiferromagnetic"}, "notes_on_the_results": {"notes": ["It was stopped before it finished."]}, "run_times": {"this_calculation": ["r²SCAN+rVV10 finite-difference Γ-point phonons with their ground state, unfinished (92 atoms, 56 k-points, spin-polarised): 20 h on 16 vCPUs (Intel Xeon)."]}}